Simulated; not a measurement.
{"film": "amorphous In–Zn oxide (In:Zn = 1:5)", "defect": "an oxygen vacancy", "method": "Plane-wave PAW DFT in VASP 6.6.1, with the potentials In_d, Ga_d_GW, Zn, O and H, at 450 eV, in a periodic amorphous cell of about 72 metal atoms, made self-consistent at the one k-point (¼, ¼, ¼). Each run begins with a rough one in PBEsol, which in a charged cell gives a BRMIX warning, as it starts from neutral atoms. Every run is a single point at a structure that r²SCAN relaxed in our DFT code, in a cell that a learned potential had quenched. A defect's structure is a minimum from a search about one site. It needn't be the lowest there, nor its charge the stable one. The cell has one defect for about 100 O, and a uniform background cancels any charge. Its O are matched to the perfect film's by the least movement, which also names any vacant site, and a distance from the defect is from the nearest of that site and its H. r²SCAN and LAK are meta-GGAs, and HSE06 is a screened hybrid. A quadrupole coupling, as NMR sees it, is C_Q = eQV_zz/h, where V_zz is the largest principal value in size of the electric field gradient at the nucleus, with the atoms at rest and no spin. η is that tensor's asymmetry, from 0 to 1, and near 1 the sign of C_Q means little. Q is 2.85783 for ²H, −25.58 for ¹⁷O, 772 for ¹¹⁵In, 107 for ⁷¹Ga and 122 for ⁶⁷Zn, in mb (Pyykkö, Mol. Phys. 116, 1328, 2018), the last good to 8%. The cores are frozen, so their polarisation is left out. The atoms described are any H, any hydroxyl's O, the nearest metal to any H on metal and, where electrons are trapped, the nearby metal or pair of metals whose spheres gain most s electrons in r²SCAN. Beside an H, those must also match the metals that hold the electrons in our DFT code. If that leaves no O or no metal, the most changed one is added, which is that within 4 Å whose 1s level the defect moves most, up or down. In, Ga and Zn count as bonded to O within 2.65, 2.35 and 2.5 Å, and to H within 2.45, 2.2 and 2.25, and H to O within 1.3.", "film's_making": "The film is modelled by 6 cubic, periodic and stoichiometric cells of 150 atoms, with no surface and no hydrogen of their own. A learned potential cooled each from a melt, at 30 K/ps from 1,900 to 700 K, at no pressure. Most compositions were cooled more slowly, but those like this one then tend to crystallise. 2 more of this film's cells were dropped for beginning to crystallise. r²SCAN relaxed the cells to zero pressure, though a cube keeps a shear stress of about 1 GPa, and aged them: it put a vacancy (neutral, and +2) or a proton at each O, or a hydride beside each metal atom, relaxed, undid that and relaxed again, and kept any form that was over 0.04 eV lower with no O–O or metal–metal bond. A wider search can still find lower ones. A sputtered or ALD film isn't made so, and its structure may differ.", "known_errors": "Against PySCF's r²SCAN with all electrons in 11 small molecules, the gradients at In, Ga and Zn were on average 10 to 12% too small with the usual potentials, and 2 to 4% with semicore ones, which free the next s and p shells. With either they were about 4% too small at O, and 3% too large at H. In four cells of amorphous InGaZnO₄, semicore potentials raised In's by 10%, Ga's by 9% and Zn's by 4%. No value here is corrected for that. In five defects' cells with the usual potentials, a cutoff of 600 eV or four k-points moved an element's in r²SCAN by under 1% on average. No larger cell was tried, and no second code has repeated a film.", "lab_check": "Against seven measured couplings of Zn, Ga and O in crystalline oxides and hydroxides, r²SCAN's median miss was 20%, which misses our bar of 15%, LAK's 20% and HSE06's 18%. r²SCAN's were 20 to 26% too small at three Ga, 43% at the one Zn, and up to 17% too large at three O. With semicore potentials, which we tried afterwards, its median miss was 18%. We found none at In or H, or in a film.", "series": "Quadrupole couplings: oxygen vacancies in amorphous In–Zn oxide (In:Zn = 1:5)", "cell": {"name": "cell 4, site 76", "atoms_with_no_defect": "In12 Zn60 O78", "side_Å": 12.29, "film's_density_g/cm³": 5.92}, "charge": "0", "metals_about_the_vacant_site_in_the_perfect_film": "InZn3", "atoms_within_4_Å_of_the_defect_or_described_below,_by_their_numbers_in_this_cell,_xyz_in_Å": "the vacant site: 0.00 0.00 0.00; Zn 52: 1.18 0.17 1.16; Zn 66: -1.17 -0.88 0.86; Zn 29: -0.74 1.55 0.05; In 3: 0.86 -1.76 -1.55; O 147: -0.39 -2.48 0.05; O 93: -1.83 1.47 -1.54; O 91: 2.68 0.90 -0.04; O 85: 2.48 -1.82 -0.27; O 106: -1.08 -1.46 -2.58; O 125: 1.26 0.00 -2.94; O 77: -2.97 -1.24 -0.12; O 132: 0.24 3.20 -0.51; O 88: 1.49 2.00 2.14; O 120: 1.44 -0.72 2.91; O 82: -1.65 2.34 1.70; In 9: -0.93 0.60 -3.18; O 131: -1.89 -0.77 2.68; Zn 58: -2.00 -2.57 -1.19; Zn 22: 2.74 0.96 -2.07; Zn 51: -3.39 0.54 -0.99; In 8: 2.20 2.89 0.28; Zn 55: -2.72 0.95 2.45", "about_this_form": ["In r²SCAN this form's highest filled level lies 0.3 to 0.7 eV under the conduction edge. "], "nuclei": [{"nucleus": "¹⁷O of atom 147", "is": "the most changed O within 4 Å", "neighbours_(and_how_many_O_each_metal_has)": "Zn at 1.91 Å (4 O), Zn at 1.96 Å (3 O), Zn at 2.03 Å (4 O), In at 2.16 Å (5 O)", "from_the_defect_Å": 2.51, "in_the_perfect_film": "Zn at 1.88 Å (4 O), Zn at 1.94 Å (4 O), Zn at 2.02 Å (4 O), In at 2.15 Å (6 O)", "moved_from_there_Å": 0.23, "in_the_perfect_film_in_r²SCAN": {"C_Q_MHz": -1.96, "η": 0.99}, "C_Q_MHz": {"r²SCAN": 2.01, "LAK": 1.93, "HSE06": 2.06}, "η": {"r²SCAN": 0.89, "LAK": 0.82, "HSE06": 0.85}}, {"nucleus": "⁶⁷Zn of atom 52", "is": "a metal with a share of the trapped electrons", "neighbours": "O at 1.98, 2.06 and 2.09 Å; nearest metal Zn at 2.60 Å", "from_the_defect_Å": 1.67, "in_the_perfect_film": "O at 1.97, 1.97, 2.05, 2.22 and 2.23 Å; nearest metal Zn at 2.89 Å", "moved_from_there_Å": 0.51, "s_electrons_gained_in_r²SCAN": 0.08, "in_the_perfect_film_in_r²SCAN": {"C_Q_MHz": -15.8, "η": 0.68}, "C_Q_MHz": {"r²SCAN": 14.6, "LAK": 15.5, "HSE06": 15.7}, "η": {"r²SCAN": 0.67, "LAK": 0.56, "HSE06": 0.59}}, {"nucleus": "⁶⁷Zn of atom 29", "is": "a metal with a share of the trapped electrons", "neighbours": "O at 1.93, 2.00 and 2.05 Å; nearest metal Zn at 2.59 Å", "from_the_defect_Å": 1.72, "in_the_perfect_film": "O at 1.93, 1.96, 1.98 and 1.99 Å; nearest metal Zn at 2.99 Å", "moved_from_there_Å": 0.27, "s_electrons_gained_in_r²SCAN": 0.06, "in_the_perfect_film_in_r²SCAN": {"C_Q_MHz": 12.1, "η": 0.49}, "C_Q_MHz": {"r²SCAN": 16.4, "LAK": 16.9, "HSE06": 17.1}, "η": {"r²SCAN": 0.69, "LAK": 0.64, "HSE06": 0.67}}], "other_atoms_within_4_Å": {"columns": "the atom (and its neighbours), its distance from the defect in Å, C_Q in MHz in the perfect film in r²SCAN, the same here in r²SCAN, LAK and HSE06, and η here in r²SCAN", "rows": ["Zn 66 (3 O, was 4 O) 1.70 -22.8 18.8 19.6 19.7 0.75", "In 3 (5 O, was 6 O) 2.50 -88 -194 -192 -206 0.32", "O 93 (InZn2) 2.81 3.30 3.45 3.22 3.67 0.79", "O 91 (InZn3) 2.83 1.48 0.93 0.91 0.98 0.46", "O 85 (InZn2, was InZn3) 3.09 -2.42 3.92 3.73 4.11 0.96", "O 106 (In2Zn2) 3.15 -2.70 -2.08 -1.97 -2.15 0.41", "O 125 (In3Zn) 3.20 3.32 3.02 2.88 3.18 0.43", "O 77 (InZn3) 3.22 3.87 4.10 3.91 4.25 0.41", "O 132 (In2Zn2) 3.25 -1.10 -1.75 1.67 -1.78 0.95", "O 88 (InZn3) 3.29 3.69 2.47 2.34 2.63 0.47", "O 120 (Zn4) 3.33 2.28 1.71 1.65 1.76 0.98", "O 82 (Zn4) 3.33 1.36 0.98 0.88 1.05 0.47", "In 9 (5 O) 3.37 -94 -95 -94 -99 0.42", "O 131 (Zn4) 3.37 -1.51 1.82 1.70 1.91 0.54", "Zn 58 (4 O) 3.47 -20.4 -20.0 -20.3 -20.9 0.53", "Zn 22 (4 O) 3.57 18.1 15.9 16.1 16.2 0.67", "Zn 51 (4 O) 3.57 31.4 33.4 34.0 33.8 0.37", "In 8 (5 O) 3.64 -257 -293 -291 -309 0.19", "Zn 55 (3 O, was 4 O) 3.78 25.0 55.0 56.1 55.7 0.14"]}, "run_times": ["r²SCAN ground state, with core levels and field gradients, in VASP, 2 runs (149 to 150 atoms): 469 to 481 s each on 16 vCPUs (AMD EPYC).", "LAK ground state, with core levels and field gradients, in VASP (149 atoms): 553 s on 16 vCPUs (AMD EPYC).", "HSE06 ground state, with core levels and field gradients, in VASP (149 atoms): 1,739 s on 16 vCPUs (Intel Xeon)."]}